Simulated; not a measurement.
{"formula": "Pd3P2S8", "space_group": "P-3m1", "property": "relaxed structure and ground state", "method": {"name": "PBE", "program": "VASP 6.6.1", "in_general": "The crystal is relaxed with density functional theory in VASP, a plane-wave PAW code, using PBE, a GGA functional, with spin. DFT starts from a learned potential's guess (PET-MAD or PET-OMat) where that lies near the starting structure, and from the starting structure too where the guess goes far. A few collinear magnetic orders are tried wherever a moment survives, and the relaxation keeps the starting symmetry unless such an order lowers it. All this is at 0 K, for perfectly ordered crystals, without zero-point energy, spin–orbit coupling, a Hubbard U or long-range dispersion forces. VASP gives the energies, forces and stresses, and our own optimiser moves the atoms and the cell, with the stress corrected for the finite cutoff."}, "structure": {"cell": {"a": 7.251, "c": 7.621}, "sites": [["Pd", "3e", 0.5, 0, 0], ["P", "2d", "1/3", "2/3", 0.3109], ["S", "2d", "1/3", "2/3", 0.5623], ["S", "6i", 0.1869, 0.8131, 0.1687]], "relaxed_in": "PBE", "starting_structure": "a measured one from the Crystallography Open Database", "before_relaxation": {"space_group": "P-3m1", "cell": {"a": 6.836, "c": 7.239}, "sites": [["Pd", "3e", 0.5, 0, 0], ["P", "2d", "1/3", "2/3", 0.3], ["S", "2d", "1/3", "2/3", 0.58], ["S", "6i", 0.174, 0.826, 0.177]]}}, "values": {"volume_Å3_per_atom": 26.69, "density_g_per_cm3": 3.05, "formation_energy_eV_per_atom": -0.343, "band_gap_eV": 1.61, "least_direct_gap_eV": 1.66, "magnetic_order": "none"}, "measured": ["Measured at an unlisted temperature: a = 6.836 Å and c = 7.239 Å (Bither et al., Journal of Solid State Chemistry 3, 300, 1971; COD 1527147). The relaxed volume is 18.4% larger. In the measured cell, the relaxed fractional coordinates put every atom within 0.17 Å of its measured place."], "notes_on_the_results": {"notes": ["Relaxed Pd₃P₂S₈: space group P-3m1, 13 atoms in the primitive cell, 26.69 Å³ per atom, 3.05 g/cm³", "Neighbours: Pd has 4 S at 2.36 Å [PdS₄ square, angles 85 to 95°]. P has 4 S (1 at 1.92 and 3 at 2.13 Å). S1 has 1 P at 1.92 Å. S2 has 1 P at 2.13 Å and 2 Pd at 2.36 Å. The shortest Pd–Pd distance is 3.63 Å.", "The strongest bonds, judged by their lengths, form layers, and the shortest contact between those is Pd–S at 3.94 Å.", "DFT ends in this structure both from the starting structure and from a learned potential's guess.", "Formation energy: −0.343 eV per atom, from fcc Pd (space group Fm-3m, ferromagnetic in PBE, unlike the real metal), black P (space group Cmce; measured enthalpies start from red P or else from white P, which lies higher) and orthorhombic S₈ (space group Fddd).", "Magnetism: no moments survive from a start with parallel spins.", "Band gap (PBE): 1.61 eV, indirect, from A to K. The least direct gap is 1.66 eV, at K."]}, "run_times": {"this_calculation": ["VASP, PBE single point, 2 runs (13 atoms, 18 k-points, spin-polarised, light settings): 35 to 49 s each on 16 vCPUs.", "The learned potential PET-OMat, finite-difference Hessian to precondition DFT's relaxation, 4 runs (13 atoms): 7 to 8 s each on 4 vCPUs (AMD EPYC), summing to 31 s.", "VASP, PBE relaxation, 4 runs (13 atoms): from 67 s (18 k-points, 3 steps) to 2.7 min (18 k-points, 6 steps) on 16 vCPUs, summing to 7.8 min.", "VASP, PBE single point with band energies (13 atoms, 36 k-points, bands at 59 k-points): 1.9 min on 16 vCPUs (Intel Xeon).", "Together these used 3.0 vCPU-hours."]}}